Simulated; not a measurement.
{"title": "The binding of Ti–N pairs in fcc-Co", "host": {"structure": "face-centred cubic", "space_group": "Fm-3m (225)", "sites_in_the_supercell": 108, "its_shortest_side_Å": 10.5}, "method": "Plane-wave PAW DFT in VASP 6.6.1, at 0 K and with no zero-point energy, in one periodic supercell of the ideal crystal. The learned potential PET-MAD proposed starts, and r²SCAN relaxed them. PBEsol and RPBE are single points on those structures, scaled to each one's own volume, and might themselves prefer others. All three share r²SCAN's corrections for a denser k-mesh and for elastic images. Relaxations were at a fixed lattice, at 420 eV on a 2×2×2 shifted mesh. The pairs' began shaken, and any symmetry that they nearly ended with was then made exact. The guests' values are from final single points at 500 eV, on a 4×4×4 shifted mesh, with Gaussian smearing of 0.2 eV extrapolated to none. The denser mesh is 6×6×6 shifted, with r²SCAN's density held, so VASP warns of its stress and forces, which aren't used. The potential relaxed 33 placings of the pair, and r²SCAN 3 of those: the nearest few, and the potential's lowest. So a lower form, or a bound one further apart, can have been missed. Sites are compared without the correction for images, with a replaced atom going to the bulk. The host is ferromagnetic, and a negative moment is opposed to it. Alone, Ti started with a moment each way. In a pair, each moment started the way that was lower alone.", "definitions": "A binding energy is the total energy of the two lone guests' cells, less that of the pair's cell and the perfect one, so it's positive where they attract. It's corrected for each cell's elastic energy with its periodic images, by point dipoles in an anisotropic continuum, from r²SCAN's stresses and stiffness in all three methods. Each guest is on the site that r²SCAN found lowest for it alone, of those listed as tried, and may shift in a pair. Only the lowest place of each sort is given, and another, such as a second kind of void, can lie within 0.03 eV. The host lacks only the atoms that the guests replace. No further vacancy, antisite or third guest takes part, and nothing precipitates, though any of those may lie far lower. Spins are collinear, with no spin–orbit coupling. A relaxation volume is that by which the free crystal would swell, and a moment is that in the atom's own sphere. A guest's neighbours are the host's atoms up to 0.35 Å beyond its nearest. A lone guest's offset of under 0.1 Å from its site may only be left from a shaken start.", "lab_check": "Pairs of a substitutional and an interstitial guest missed our mark against measurements. For O with Ti, V and Ta in Nb, r²SCAN binds too weakly by 0.19, 0.14 and 0.24 eV (27, 25 and 80%), so its mean error is 37% of their mean binding, where the mark was 30%. The signs and the order are right. Those measurements (Lauf and Altstetter, Acta Metall. 27, 1979) rest on a model of trapping in alloys of a few per cent. No other host, and no interstitial but O, was checked.", "known_errors": "The cell's size is probably the largest error. Going from 108 to 256 atoms moved r²SCAN's binding energy of the closest pair by 0.004 eV (2%) for Al–Al in Cu and 0.005 (10%) for Cu–Cu in Al, but by 0.08 (48%) for Ti–O in Al, whose greatest fell by 0.06 (60%). So one of under about 0.1 eV may be the cell's, even where the methods agree. Relaxing at the coarser settings can leave 0.02 eV, which is 20% of a weak binding of 0.1 eV. In five cases, denser meshes moved r²SCAN's by up to 0.024 eV (at most 14% of a case's largest), and the other two methods', with the shared correction, by up to 0.04 (at most 42%). In two, a higher cutoff with harder datasets moved them by up to 0.008 eV (5%). Those tests moved a lone guest's relaxation volume by up to 1.3 Å³ (20%). A harder search with the same potential, from another seed, found no lower pair in 6 of 6 cases. All these tests were in Al or Cu, but for one of the self-consistent mesh in Mo. Halving the smearing moves a binding energy by 0.005 eV on average (5% of a weak one), and by up to 0.025. No second code has repeated these values.", "host's_volume_per_atom_Å³": {"r²SCAN": 10.84, "PBEsol": 10.37, "RPBE": 11.2}, "lone_guests_in_r²SCAN": {"Ti": {"site": "in place of Co", "neighbours_Å": "12 Co at 2.54", "off_its_site_Å": 0.0, "Bader_charge": 1.32, "moment_μB": -0.73, "relaxation_volume_Å³": 4.5, "principal_elastic_dipoles_eV": [5.8, 5.8, 5.8]}, "N": {"site": "between the sites", "other_sites_tried_eV_above_it": {"off-centre in a vacancy of Co": 1.12}, "neighbours_Å": "6 Co at 1.87", "Bader_charge": -1.22, "moment_μB": -0.03, "relaxation_volume_Å³": 6.6, "principal_elastic_dipoles_eV": [8.6, 8.6, 8.6]}}, "pairs": [{"distance_Å": 1.93, "binding_energy_eV": {"r²SCAN": 0.823, "PBEsol": 0.113, "RPBE": 0.372}, "of_which_the_corrections_eV": {"for_images": 0.017, "to_the_densest_mesh": -0.021}, "r²SCAN": {"shared_neighbours": 4, "change_in_relaxation_volume_Å³": 0.4, "host's_largest_move_Å": 0.14, "Ti": {"neighbours_Å": "4 Co at 2.49, 4 Co at 2.57, 4 Co at 2.68", "off_its_site_Å": 0.13, "Bader_charge": 1.41, "moment_μB": -0.42}, "N": {"neighbours_Å": "1 Co at 1.85, 4 Co at 1.89", "Bader_charge": -1.32, "moment_μB": 0.02}}}, {"distance_Å": 3.08, "binding_energy_eV": {"r²SCAN": 0.1, "PBEsol": 0.086, "RPBE": 0.09}, "of_which_the_corrections_eV": {"for_images": 0.012, "to_the_densest_mesh": -0.017}, "r²SCAN": {"shared_neighbours": 3, "change_in_relaxation_volume_Å³": -0.4, "host's_largest_move_Å": 0.12, "Ti": {"neighbours_Å": "3 Co at 2.51, 6 Co at 2.55, 3 Co at 2.56", "off_its_site_Å": 0.05, "Bader_charge": 1.32, "moment_μB": -0.72}, "N": {"neighbours_Å": "3 Co at 1.86, 3 Co at 1.88", "Bader_charge": -1.21, "moment_μB": -0.02}}}, {"distance_Å": 3.92, "binding_energy_eV": {"r²SCAN": 0.02, "PBEsol": -0.028, "RPBE": 0.0}, "of_which_the_corrections_eV": {"for_images": 0.012, "to_the_densest_mesh": -0.015}, "r²SCAN": {"shared_neighbours": 1, "change_in_relaxation_volume_Å³": -0.1, "host's_largest_move_Å": 0.12, "Ti": {"neighbours_Å": "1 Co at 2.45, 6 Co at 2.54, 3 Co at 2.55, 2 Co at 2.56", "off_its_site_Å": 0.01, "Bader_charge": 1.32, "moment_μB": -0.71}, "N": {"neighbours_Å": "1 Co at 1.85, 3 Co at 1.87, 2 Co at 1.88", "Bader_charge": -1.21, "moment_μB": -0.04}}}], "greatest_binding_energy_of_these_eV": {"r²SCAN": 0.823, "PBEsol": 0.113, "RPBE": 0.372}, "the_methods'_agreement": {"the_closest_form": "attracts in r²SCAN, PBEsol and RPBE", "each_method's_lowest_form": "attracts in r²SCAN, PBEsol and RPBE", "methods_that_prefer_another_form_than_r²SCAN's_by_over_0.02_eV": "none"}, "pairing_constant": {"about": "The number of pairs over the product of the lone guests' numbers, all three counted per host atom, in a dilute solution at equilibrium. It's summed over the listed forms that bind, each by its number of orientations, and has no vibrational or magnetic entropy, so it's good only to an order of magnitude at best. It's less sure where a lone guest rattles on its site, as F does in Cu, whose 24 orientations could as well count as one. The guests may not move fast enough to reach it.", "log10_at_100_°C": {"r²SCAN": 11.9, "PBEsol": 2.5, "RPBE": 5.8}, "log10_at_400_°C": {"r²SCAN": 6.9, "PBEsol": 1.9, "RPBE": 3.6}}, "atoms_near_r²SCAN's_lowest_pair_Å": "Ti 0.00 0.00 0.00; N 0.00 1.93 0.00; Co 0.00 3.78 0.00; Co -1.89 1.90 0.00; Co 0.00 1.90 1.89; Co 1.89 1.90 0.00; Co 0.00 1.90 -1.89; Co -1.83 -1.69 0.00; Co 0.00 -1.69 1.83; Co 1.83 -1.69 0.00; Co 0.00 -1.69 -1.83; Co -1.81 0.10 1.81; Co 1.81 0.10 1.81; Co -1.81 0.10 -1.81; Co 1.81 0.10 -1.81; Co -1.78 3.67 1.78; Co 1.78 3.67 1.78; Co -1.78 3.67 -1.78; Co 1.78 3.67 -1.78; Co 0.00 -3.35 0.00", "doubts": ["r²SCAN overstates cobalt's moment, which may shift these energies. In this host it often binds close pairs with C or N far more strongly than the other two methods, by enough to change the sign."], "run_times": ["a reference's energy against its size, by r²SCAN in VASP (1 atoms): 170 s on 32 vCPUs (AMD EPYC).", "a reference's energy against its size, by PBEsol in VASP (1 atoms): 71 s on 32 vCPUs (AMD EPYC).", "a reference's energy against its size, by RPBE in VASP (1 atoms): 87 s on 32 vCPUs (AMD EPYC).", "a relaxation by r²SCAN at the quick settings, in VASP, 11 runs (108 to 109 atoms): 1,500 to 14,259 s each on 32 vCPUs (AMD EPYC, Intel Xeon).", "the strained host, for its stiffness, by r²SCAN in VASP, 6 runs (1 atoms): 1,172 to 3,256 s each on 32 vCPUs (AMD EPYC).", "tests of the perfect cell for a distortion and a moment, by r²SCAN in VASP (108 atoms): 7,159 s on 32 vCPUs (AMD EPYC).", "a single point by r²SCAN at the final settings, and on a denser mesh with its density held, in VASP, 8 runs (108 to 109 atoms): 2,373 to 26,445 s each on 32 vCPUs (AMD EPYC, Intel Xeon).", "a search with the learned potential PET-MAD, 6 runs: 24 to 119 s each on 8 vCPUs (AMD EPYC).", "a single point by PBEsol at the final settings, in VASP, 6 runs (108 to 109 atoms): 699 to 5,688 s each on 32 vCPUs (AMD EPYC, Intel Xeon).", "a single point by RPBE at the final settings, in VASP, 6 runs (108 to 109 atoms): 749 to 3,694 s each on 32 vCPUs (AMD EPYC, Intel Xeon)."]}